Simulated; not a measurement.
{"formula": "NiAu6Zn2", "space_group": "C2/m", "property": "Mössbauer parameters", "of": {"nucleus": "197Au"}, "method": {"name": "r²SCAN", "program": "dft", "known_error": "Those of linear gold(I) were 11 to 38% too small, and those of square-planar gold(III) up to 1.9 mm/s off, most of all where the measured one is near zero."}, "notes": ["Spin–orbit coupling is left out, which can move the gradients at and beside Au. In our tests it moved some heavy elements' by next to nothing, and Bi's in Bi₂Se₃ by over half.", "Where the asymmetry is near 1, the signs and Vzz's axis say little."], "values": {"sites": {"Au1": {"isomer_shift_mm_per_s": null, "quadrupole_splitting_mm_per_s": 0.47, "Vzz_1e21_V_per_m2": 3.98, "asymmetry": 0.88, "Vzz_axis": "at 55° to its shortest bond (to Ni)"}, "Au2": {"isomer_shift_mm_per_s": null, "quadrupole_splitting_mm_per_s": 0.82, "Vzz_1e21_V_per_m2": 6.8, "asymmetry": 0.94, "Vzz_axis": "towards a neighbouring Zn"}, "Au3": {"isomer_shift_mm_per_s": null, "quadrupole_splitting_mm_per_s": 1.06, "Vzz_1e21_V_per_m2": 9.81, "asymmetry": 0.36, "Vzz_axis": "at 37° to its shortest bond (to Zn)"}}}, "structure": {"cell": {"a": 8.612, "b": 4.088, "c": 8.424, "beta": 104.65}, "sites": [["Ni", "2a", 0, 0, 0], ["Au", "4i", 0.0015, 0, 0.6876], ["Au", "4i", 0.3331, 0, 0.4423], ["Au", "4i", 0.3372, 0, 0.096], ["Zn", "4i", 0.3356, 0, 0.7819]], "relaxed_in": "r²SCAN", "starting_structure": "a calculated one from the Alexandria database"}, "ground_state": {"method": "r²SCAN", "program": "dft", "energy_above_hull_meV_per_atom": 38, "magnetic_order": "none"}, "notes_on_the_results": {"notes": ["The parameters are for atoms at rest. Velocities are for the γ ray of 77.3 keV. The splitting has the sign of eQVzz, for the ground level's tabulated quadrupole moment Q of +547 mb (Stone, IAEA, INDC(NDS)-0833, 2021). A site's number counts its element's sites in the structure's order.", "At Au1 the isomer shift comes out as +0.75 mm/s.", "At Au2 the isomer shift comes out as +0.36 mm/s.", "At Au3 the isomer shift comes out as +1.11 mm/s.", "By Löwdin's projections in the DFT code, Au1's d orbitals hold 9.77 electrons, and dxy + dx²−y² − (dxz + dyz)/2 − dz² is 0.00, with z along the axis of Vzz; Au2's d orbitals hold 9.78 electrons, and dxy + dx²−y² − (dxz + dyz)/2 − dz² is −0.01, with z along the axis of Vzz; Au3's d orbitals hold 9.76 electrons, and dxy + dx²−y² − (dxz + dyz)/2 − dz² is −0.02, with z along the axis of Vzz. These counts move charge from anions to cations, so they compare only between sites with like neighbours, and to about 0.03 electron. A positive imbalance makes Vzz more positive, but uneven p orbitals, which aren't counted, often outweigh it.", "The isomer shift is against a source in Pt, from the density at the nucleus by a straight line that is fitted to the measured shifts of 12 sites. It misses those by nearly a fifth of their range, so the shift isn't given as a value."]}, "run_times": {"this_property": ["r²SCAN single point with electric field gradients (9 atoms, 2,800 k-points): 86 s on 16 vCPUs (Intel Xeon).", "r²SCAN single point with electric field gradients on a coarser k-mesh as a check (9 atoms, 1,296 k-points): 2.5 min on 4 vCPUs (Intel Xeon).", "r²SCAN single point (9 atoms, 576 k-points): 15 s on 16 vCPUs (AMD EPYC).", "Together these used 37 vCPU-minutes."]}}